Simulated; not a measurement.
{"formula": "Hf3CuO", "space_group": "Cmcm", "property": "optical response and colour of a metal", "method": {"name": "r²SCAN", "program": "dft", "known_error": "In our tests on 21 metals, its reflectance near 633 nm missed the measured one by 4 percentage points in the median, but by 19 to 28 in copper, TiN and AuAl₂, and in an earlier test by 38 in VN."}, "notes": ["The spectrum is that of independent particles, without local fields or spin–orbit coupling. The free electrons' damping isn't calculated, but taken as 0.1 eV. The transitions between bands are smeared by 0.1 eV, and their lifetimes, which would smooth peaks and dips, are left out.", "A reflectance is a flat surface's at normal incidence, and the colour is that of its mirror reflection in daylight. They and ε are means over polarisations. The film is free-standing and has that mean ε, and the sunlight is AM1.5G. The sphere is far smaller than the wavelength, and a value for a range is a mean over photon energy.", "r²SCAN puts the filled d bands of Cu too high, so any transitions from them begin too low, in a true metal by some tenths of an eV.", "The lowest plasmon is taken as the first energy at which ε₁ rises through zero with an ε₂ under 2, or under 5 if that zero is sharp. The strongest peak of energy loss can lie far higher. Over 8 eV ε₁ often grazes zero, so the plasmon can be many eV wide, and another zero could have counted. Its energy hasn't been tested against measurement."], "structure": {"cell": {"a": 3.335, "b": 10.881, "c": 8.677}, "sites": [["Hf", "4c", 0, 0.0583, 0.25], ["Hf", "8f", 0, 0.3662, 0.0534], ["Cu", "4c", 0, 0.7512, 0.25], ["O", "4a", 0, 0, 0]], "relaxed_in": "r²SCAN", "starting_structure": "a calculated one from the Alexandria database"}, "values": {"unscreened_plasma_energy_of_free_electrons_eV": 3.53, "least_unscreened_plasma_energy_over_polarisations_eV": 2.51, "polarisation_of_plasmon_and_onset": "along a", "lowest_plasmon_eV": 15.14, "interband_onset_eV": null, "reflectance_percent": {"450 nm": 47, "550 nm": 49, "633 nm": 51, "650 nm": 51}, "permittivity_at_633_nm": {"ε1": 3.0, "ε2": 19}, "interband_ε2": {"0.5 eV": 34, "0.75 eV": 22, "1 eV": 19, "1.25 eV": 21, "1.5 eV": 23, "2 eV": 19, "3 eV": 12, "5 eV": 7.1}, "colour_CIELAB": {"L*": 76, "a*": 0, "b*": 2, "C*": 3}, "sunlight_absorbed_by_an_opaque_piece_percent": 47, "daylight_through_a_10_nm_film_percent": 26, "width_of_hyperbolic_range_eV": 0.0, "absorption_of_a_small_sphere_in_water_um2_per_um3": {"400 to 700 nm": 16, "700 to 1350 nm": 5.8}, "mean_interband_ε2_from_800_to_2500_nm": 22}, "ground_state": {"method": "r²SCAN", "program": "dft", "energy_above_hull_meV_per_atom": 31, "magnetic_order": "none"}, "notes_on_the_results": {"notes": ["The free electrons' plasma energy is 3.53 eV (4.8 along a, 2.8 along b and 2.5 along c). The plasmon is given for light polarised along a, where the crystal conducts best. That polarisation's ε₁ first rises through zero at 1.23 eV, but with an ε₂ of 17 that is too damped to count as a plasmon. The lowest zero that is sharp, or has little loss, is the plasmon at 15.14 eV.", "For light polarised along a, the ε₂ of the transitions between bands is already over 1 at 0.3 eV, the lowest energy that is looked at, so no onset is given. A clear window, in which it stays under 1 just above the plasmon, is looked for only where the plasmon lies under 5 eV.", "At 633 nm, depending on the polarisation, it reflects 51% along a, 52% along b and 50% along c, a contrast of 3 points by the unrounded values.", "The absorption of a small sphere of it in water has no strong, clear peak between 0.5 and 5 eV, but rises to 56 μm² per μm³ by 5 eV. The sphere's plasmon needs ε₁ near −3.5 and a small ε₂.", "From 5.12 eV to 8 eV, the highest that is looked at, ε₁ is negative for one polarisation and positive for another, and that is the widest of several such stretches. But to count as hyperbolic it has to be larger in size than ε₂ in both, and no such range is 0.05 eV wide. Within that stretch it comes nearest at 5.71 eV, where ε is 1.1 + 7.3i along a, −1.1 + 7.4i along b and 1.1 + 7.3i along c."]}, "run_times": {"this_property": ["r²SCAN single point with independent-particle optics (10 atoms, 432 k-points, 216-point k-mesh for the optics, 184 bands, k·p interpolation between the k-points): 1.8 min on 4 vCPUs (AMD EPYC)."]}}